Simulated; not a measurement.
{"formula": "Pm6BiO12", "space_group": "R-3", "property": "band gap", "method": {"name": "HSE06, without phonons or spin–orbit coupling", "program": "our DFT code", "known_error": "In our tests HSE06 and r²SCAN disagreed on which magnets are half-metals, as on Co₂MnSi and Co₂FeSi, and we have no test of one spin's gap against measurement."}, "notes": ["HSE06 exaggerates a metal's splitting of the spins, and can make a half-metal of one that really has no such gap, or no moments.", "The calculation keeps the crystal's symmetry, so it could miss a gap that needs orbitals or charges to order, or atoms to pair.", "The remaining notes are on the crystal's structure and ground state.", "Pm is calculated as trivalent, with its 4f electrons held in the core, so their moment and levels are left out. Its PAW file is pslibrary's, regenerated with an added f projector that was set by agreement with VASP.", "The ground state's values with spin–orbit coupling are our DFT code's without it, plus the changes that VASP finds in r²SCAN, since our DFT code can't add it with our PAW files that hold 4f electrons in the core.", "r²SCAN can give a metal moments that are too large, or that the real one lacks, and can choose the wrong order."], "caution": "The crystal's structure or ground state is in some doubt; see the notes after the results.", "values": {"band_gap_eV": 0.0, "gap_of_one_spin_eV": 3.67, "sizes_of_the_largest_moments_within_atomic_spheres_μB": {"O": 0.18}}, "structure": {"cell": {"a": 10.208, "c": 9.665}, "sites": [["Pm", "18f", 0.0489, 0.2589, 0.6493], ["Bi", "3a", 0, 0, 0], ["O", "18f", 0.0377, 0.2239, 0.4012], ["O", "18f", 0.0432, 0.198, 0.8905]], "relaxed_in": "r²SCAN", "starting_structure": "a calculated one from the Alexandria database"}, "ground_state": {"method": "r²SCAN", "program": "our DFT code", "energy_above_hull_meV_per_atom": 20, "band_gap_eV": 0.0, "band_gap_with_spin_orbit_eV": 0.0, "magnetic_order_without_4f_moments": "ferromagnetic"}, "notes_on_the_results": {"notes": ["It is a half-metal in HSE06: the majority spin has a gap of 3.67 eV, with the Fermi level about 0.7 eV above the gap's lower edge.", "In r²SCAN it is a half-metal too.", "The remaining notes are on the crystal's structure and ground state.", "The ground state's Fermi level lies about 0.1 eV below a gap of about 2.2 eV, with 1 hole between them for every 19 atoms. The crystal's carriers and moments are those of holes in its anions' p bands. A functional without exact exchange spreads such holes too far, and so can a hybrid on the same symmetric structure. A real crystal would probably trap them, on single anions or in bonds between two, and not be a magnetic metal."]}, "run_times": {"this_property": ["Our DFT code, HSE06 single point with band energies (19 atoms, 54 k-points, bands at 11 k-points, spin-polarised): 32 min on 16 vCPUs (AMD EPYC 7R43)."]}}